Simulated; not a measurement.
{"formula": "Y2Ni4RhGe3", "space_group": "P-4m2", "property": "electric field gradients and quadrupole couplings", "method": {"name": "r²SCAN", "program": "our DFT code", "known_error": "In our tests on 74 crystals, 83 quadrupole couplings of various elements lay typically 10% from the measured ones, and within 25% four times in five, though small ones can be far off."}, "notes": ["The gradients are for atoms at rest. Vzz is the tensor's principal value of largest size. A coupling is the size of eQVzz/h, for the isotope's tabulated quadrupole moment Q (Stone, IAEA, INDC(NDS)-0833, 2021). A site's number counts its element's sites in the structure's order."], "caution": "Some of these results are doubtful; see the notes after them.", "values": {"sites": {"Y": {"Vzz_1e21_V_per_m2": -1.77, "asymmetry": 0.58}, "Ni1": {"Vzz_1e21_V_per_m2": -0.27, "asymmetry": 0.0, "isotope": "61Ni", "quadrupole_coupling_size_MHz": 1.05, "highest_NQR_line_MHz": 0.527}, "Ni2": {"Vzz_1e21_V_per_m2": 0.07, "asymmetry": 0.0, "isotope": "61Ni", "quadrupole_coupling_size_MHz": 0.281, "highest_NQR_line_MHz": 0.14}, "Ni3": {"Vzz_1e21_V_per_m2": 1.08, "asymmetry": 0.35, "isotope": "61Ni", "quadrupole_coupling_size_MHz": 4.23, "highest_NQR_line_MHz": 2.16}, "Rh": {"Vzz_1e21_V_per_m2": -1.67, "asymmetry": 0.0}, "Ge1": {"Vzz_1e21_V_per_m2": -1.69, "asymmetry": 0.0, "Vzz_axis": "along c", "isotope": "73Ge", "quadrupole_coupling_size_MHz": 8.0, "highest_NQR_line_MHz": 1.33}, "Ge2": {"Vzz_1e21_V_per_m2": -1.34, "asymmetry": 0.51, "Vzz_axis": "along c (towards a neighbouring Ni)", "isotope": "73Ge", "quadrupole_coupling_size_MHz": 6.33, "highest_NQR_line_MHz": 1.03}}}, "structure": {"cell": {"a": 3.96, "c": 10.017}, "sites": [["Y", "2g", 0, 0.5, 0.2506], ["Ni", "1a", 0, 0, 0], ["Ni", "1b", 0.5, 0.5, 0], ["Ni", "2g", 0, 0.5, 0.6412], ["Rh", "1c", 0.5, 0.5, 0.5], ["Ge", "1d", 0, 0, 0.5], ["Ge", "2g", 0, 0.5, 0.8721]], "relaxed_in": "r²SCAN", "starting_structure": "a calculated one from the Alexandria database"}, "ground_state": {"method": "r²SCAN", "program": "our DFT code", "energy_above_hull_meV_per_atom": 70, "magnetic_order": "none"}, "notes_on_the_results": {"notes": ["By Löwdin's projections, Ge1's p orbital along the axis of Vzz holds 1.08 electrons, and the two across it 1.04 each on average; Ge2's p orbital along the axis of Vzz holds 1.09 electrons, and the two across it 1.11 each on average. These counts move charge from anions to cations, so they compare only between sites with like neighbours, and to about 0.03 electron. In our tests an imbalance of under 0.2 electron followed the gradient poorly.", "The gradient at Ni1, Ni2 and Ni3 is less sure than the known error says. In our repeats of gradients over 0.3 × 10²¹ V/m² that passed our other checks, our DFT code's and VASP's sizes differed by over a quarter at 17 of 48 sites of Ni and 12 of 44 of Ir, against 4% of all others.", "At Y, Ni1, Ni2, Ni3 and Rh, a coarser mesh of k-points may change the gradient by up to a quarter, or by 0.04 × 10²¹ V/m² where it is small."]}, "run_times": {"this_property": ["Our DFT code, r²SCAN single point with electric field gradients (10 atoms, 2,560 k-points): 46 s on 16 vCPUs (AMD EPYC).", "Our DFT code, r²SCAN single point with electric field gradients (10 atoms, 1,152 k-points): 76 s on 4 vCPUs (AMD EPYC).", "Our DFT code, r²SCAN single point (10 atoms, 588 k-points): 49 s on 4 vCPUs (AMD EPYC).", "Together these used 21 vCPU-minutes."]}}